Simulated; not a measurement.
{"formula": "Sc2VRu3", "space_group": "Cmmm", "property": "orbital make-up of the electronic states", "method": {"name": "r²SCAN, with Löwdin's projections of the states", "program": "our DFT code", "known_error": "In our tests on 61 crystals, our DFT code and VASP agreed within 0.05 eV on a centre and 1 point on a share nine times in ten, but another choice of orbitals often changes a share by 10 to 60% of itself, and typically moves a centre by 0.1 eV, or by 0.3 for an early metal's d and 0.7 for a metal's p."}, "notes": ["Our DFT code projects the states on free atoms' orbitals, made orthogonal by Löwdin's method, and our own script averages over energy, so counts and shares are approximate.", "A shell's centre is the mean energy of the middle 80% of its filled states, over all its element's atoms, and its marks are the means around their 10% and 90% points. Its count includes its share of the bonds, so a formally empty shell has one too.", "Energies are from the Fermi level, and states are counted down to −12 eV, or −17 for Sc 3d and V 3d. A shell may have gaps between its marks, so its centre is a mean and needn't be a level. Weight in a distant band can pull a mark far out, and the centre too.", "Densities of states are of both spins, and are converged to about 5%, except beside narrow peaks and in dips. Those at the Fermi level are averaged over about 0.1 eV, so beside a steep edge they take in its tail.", "The rest of the states lies in shells that aren't named, such as most elements' outer s, or in no orbital, as between the atoms. Most metals' empty p shells aren't projected on, so their neighbours' counts and shares take in part of that weight.", "The d shell of Sc is wide enough to take in part of the neighbours' states, so its weight in the filled states and at the Fermi level can be too high."], "structure": {"cell": {"a": 4.402, "b": 13.188, "c": 6.304}, "sites": [["Sc", "2a", 0, 0, 0], ["Sc", "2d", 0, 0, 0.5], ["Sc", "4i", 0, 0.3338, 0], ["V", "4j", 0, 0.3327, 0.5], ["Ru", "4l", 0, 0.5, 0.2636], ["Ru", "8n", 0, 0.1723, 0.2697]], "relaxed_in": "r²SCAN", "starting_structure": "a calculated one from the Alexandria database"}, "values": {"filled_shells": {"Sc 3d": {"electrons_per_atom": 1.9, "centre_eV": -2.12, "lower_mark_eV": -3.8, "upper_mark_eV": -0.6}, "V 3d": {"electrons_per_atom": 3.7, "centre_eV": -2.4, "lower_mark_eV": -4.0, "upper_mark_eV": -0.7}, "Ru 4d": {"electrons_per_atom": 7.4, "centre_eV": -2.32, "lower_mark_eV": -3.8, "upper_mark_eV": -0.9}}, "states_at_the_fermi_level_per_eV_per_atom": 0.31, "mean_states_per_eV_per_atom_in_ranges_from_the_fermi_level": {"−1.5 to 0 eV": 1.07, "−0.3 to 0 eV": 0.38, "0 to 0.3 eV": 0.28, "0 to 1.5 eV": 0.9}, "shares_at_the_fermi_level_percent": {"Ru 4d": 30, "Sc 3d": 20, "V 3d": 18, "the rest": 31}, "states_at_the_fermi_level_per_eV_per_atom_of_its_element": {"Sc 3d": 0.19, "V 3d": 0.33, "Ru 4d": 0.18}}, "ground_state": {"method": "r²SCAN", "program": "our DFT code", "energy_above_hull_meV_per_atom": 0, "magnetic_order": "none"}, "notes_on_the_results": {"notes": ["Within 1.5 eV of the Fermi level the density of states, per eV and atom and averaged over about 0.1 eV, is highest (1.99) at +1.10 eV. Within 1.5 eV of the Fermi level it is lowest (0.25) at +0.55 eV."]}, "run_times": {"this_property": ["Our DFT code, r²SCAN single point with density of states (12 atoms, 486 k-points, 2,816-point k-mesh for the density of states): 54 s on 16 vCPUs (AMD EPYC)."]}}